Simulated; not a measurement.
{"material": "amorphous Sc₀.₇Ca₀.₃O₁.₃₅ on Si", "family": "amorphous insulators on silicon, germanium and other cubic channels", "design": {"channel": "Si", "host": "Sc", "guest": "Ca", "share": 0.3, "nitrogen": 0}, "what": "one cell of amorphous Sc₀.₇Ca₀.₃O₁.₃₅", "formula": "Ca14Sc32O62", "method": "Quenched from the melt with the learned potential PET-MAD, which also gave the vibrations, and relaxed with its cell in r²SCAN (our DFT code). The gap with vibrations is from one snapshot, so its difference from the gap at rest is noisy. A gap is at Γ. It passes over one filled level for every 20 anions, and up to as many empty ones that are spread over fewer than ten atoms. Our DFT code is version 0.2.0, and VASP is version 6.6.1, in our patched build r10. PET-MAD gives forces in two ways, as the gradient of its energy and by a quicker direct prediction, which needn't agree with it. This cell was quenched with the gradient, and the glasses in the method's own check against measurements with the direct forces. The optical permittivity is from r²SCAN in VASP.", "check_against_measurements": {"summary": "This method failed its check, against internal photoemission from one group on 12 channels and photoemission from seven groups on silicon. Between channels, a change in the insulator's conduction edge over the channel's valence edge was 0.68 eV off (root mean square), where 0.5 was allowed and predicting no change gives 0.70. A change of insulator was 0.69 eV off for electrons, against 0.64, and 0.87 for holes, against 0.92. Without silica, both were about twice as far off as predicting no change. Against internal photoemission, the conduction edges of insulators other than silica lay 0.5 eV too low on silicon, on average, and 0.5 eV too high on germanium. Barriers for holes were 0.7 eV too high on average, and Al₂O₃'s and HfO₂'s on silicon 0.9 to 2.3 eV too high. Nine of the alloy channels weren't compared, SiGe among them. The channel's gap, which the barrier for electrons subtracts, is unchecked, as are the density, the permittivity and the bonds.", "properties": {}}, "caveats": ["By our own rule, a cell is partly crystallised if its cations' strongest Bragg peak is over half a perfect crystal's. Glassy ones have 0.15 to 0.4 of it, and some lie between.", "The hybrid's gaps of these glasses can miss those of real films by about 2 eV either way. Silica's is 9.9 eV against a measured 8.9 (Afanas'ev and Stesmans, 2000)."], "quench_ps": 13.8, "partly_crystallised": false, "density_g_cm3": 3.314, "optical_permittivity_zz": 3.797, "gap_ev": {"r2scan": 3.951, "hse06": 5.034, "dielectric_dependent_pbe0": 5.904, "dielectric_dependent_pbe0_with_vibrations": 5.763}, "cations": {"Ca": {"anions_around": 5.5, "median_bond_angstrom": 2.335}, "Sc": {"anions_around": 5.406, "median_bond_angstrom": 2.081}}, "largest_force_left_ev_angstrom": 0.035, "structure_from_learned_potential": {"lattice_angstrom": [[11.468, 0.0, 0.0], [0.0, 11.468, 0.0], [0.0, 0.0, 11.468]], "sites_fractional": [["O", 0.8437, 0.8665, 0.5415], ["O", 0.9818, 0.0654, 0.0608], ["Ca", 0.1792, 0.0092, 0.4575], ["O", 0.0606, 0.6183, 0.6016], ["O", 0.5032, 0.0954, 0.9751], ["Sc", 0.0717, 0.1583, 0.9334], ["O", 0.7629, 0.1141, 0.9014], ["Sc", 0.6398, 0.9953, 0.9452], ["O", 0.5322, 0.2422, 0.3022], ["Sc", 0.4613, 0.8085, 0.8799], ["O", 0.3829, 0.6199, 0.5155], ["Sc", 0.199, 0.9309, 0.7609], ["O", 0.1356, 0.734, 0.1117], ["Sc", 0.8234, 0.1484, 0.0668], ["O", 0.6798, 0.2598, 0.1187], ["Sc", 0.6691, 0.2107, 0.5519], ["O", 0.5916, 0.8298, 0.0136], ["Sc", 0.1564, 0.3319, 0.4274], ["Sc", 0.0272, 0.352, 0.1738], ["O", 0.3612, 0.833, 0.7341], ["O", 0.8311, 0.8361, 0.7971], ["O", 0.0216, 0.3758, 0.5352], ["Sc", 0.719, 0.9005, 0.6753], ["Sc", 0.7993, 0.2797, 0.8329], ["Sc", 0.3616, 0.1541, 0.9128], ["Ca", 0.4907, 0.6772, 0.6638], ["O", 0.7316, 0.1452, 0.4034], ["O", 0.257, 0.5468, 0.0499], ["Sc", 0.406, 0.1907, 0.4304], ["O", 0.6236, 0.7841, 0.5854], ["Sc", 0.188, 0.6816, 0.9511], ["Sc", 0.0198, 0.4271, 0.9223], ["Sc", 0.1924, 0.5979, 0.2179], ["Ca", 0.9801, 0.786, 0.6739], ["Ca", 0.284, 0.8752, 0.1511], ["O", 0.5157, 0.6374, 0.8623], ["O", 0.8038, 0.2444, 0.6636], ["O", 0.5179, 0.4797, 0.6727], ["O", 0.4042, 0.8052, 0.2924], ["Ca", 0.8354, 0.4338, 0.6027], ["O", 0.9651, 0.4932, 0.077], ["O", 0.5207, 0.4764, 0.3872], ["Sc", 0.4921, 0.9406, 0.342], ["Ca", 0.7276, 0.8537, 0.1823], ["O", 0.7543, 0.452, 0.2286], ["O", 0.4068, 0.0459, 0.2195], ["O", 0.4799, 0.2528, 0.5676], ["Ca", 0.4805, 0.6437, 0.0774], ["Ca", 0.9986, 0.1803, 0.6266], ["O", 0.7933, 0.5946, 0.5003], ["Sc", 0.8176, 0.0005, 0.4254], ["O", 0.8645, 0.7661, 0.0583], ["O", 0.321, 0.0912, 0.7581], ["Ca", 0.9862, 0.5816, 0.4199], ["O", 0.2554, 0.4158, 0.606], ["O", 0.0575, 0.0423, 0.806], ["O", 0.3721, 0.3278, 0.8559], ["O", 0.1443, 0.8886, 0.6048], ["Sc", 0.4367, 0.3929, 0.2525], ["Sc", 0.7317, 0.7555, 0.4511], ["O", 0.8836, 0.9615, 0.2691], ["Sc", 0.665, 0.4248, 0.0605], ["O", 0.6822, 0.0361, 0.1167], ["O", 0.2194, 0.1903, 0.5279], ["Sc", 0.7347, 0.2782, 0.2956], ["O", 0.9202, 0.4306, 0.7795], ["Sc", 0.5143, 0.4543, 0.8384], ["Ca", 0.2151, 0.7166, 0.5331], ["O", 0.3657, 0.5626, 0.242], ["Sc", 0.2703, 0.2578, 0.6879], ["O", 0.3666, 0.2659, 0.1232], ["O", 0.131, 0.229, 0.2721], ["O", 0.8677, 0.69, 0.2944], ["Sc", 0.2501, 0.1387, 0.1741], ["O", 0.8966, 0.236, 0.2195], ["Ca", 0.7246, 0.7158, 0.9141], ["Ca", 0.9602, 0.8998, 0.9363], ["O", 0.6638, 0.9076, 0.3643], ["Ca", 0.4676, 0.9948, 0.653], ["O", 0.6578, 0.0468, 0.605], ["Sc", 0.0013, 0.0916, 0.2665], ["O", 0.5833, 0.914, 0.7974], ["O", 0.1369, 0.6998, 0.3527], ["O", 0.6226, 0.6762, 0.3301], ["O", 0.692, 0.5952, 0.0599], ["Sc", 0.4201, 0.4411, 0.5349], ["O", 0.3295, 0.3451, 0.3823], ["O", 0.6694, 0.3894, 0.8829], ["Sc", 0.8465, 0.6091, 0.1422], ["O", 0.1371, 0.319, 0.0315], ["O", 0.4921, 0.446, 0.0558], ["O", 0.1342, 0.5363, 0.8463], ["O", 0.9862, 0.0829, 0.4457], ["Sc", 0.4546, 0.6502, 0.3611], ["O", 0.7233, 0.3618, 0.4554], ["O", 0.122, 0.2807, 0.772], ["Ca", 0.0122, 0.816, 0.239], ["O", 0.0979, 0.4604, 0.2942], ["O", 0.1107, 0.8047, 0.8456], ["Sc", 0.693, 0.518, 0.3772], ["O", 0.1545, 0.994, 0.2522], ["O", 0.3985, 0.0164, 0.4661], ["O", 0.9216, 0.2715, 0.9604], ["Sc", 0.5389, 0.1495, 0.1437], ["O", 0.2305, 0.0882, 0.0066], ["Sc", 0.3012, 0.3918, 0.0103], ["Sc", 0.0971, 0.469, 0.6826], ["O", 0.3384, 0.7744, 0.9926]]}, "structure_after_r2scan": {"lattice_angstrom": [[11.171, 0.073, 0.239], [0.073, 11.658, 0.028], [0.239, 0.028, 11.515]], "sites_fractional": [["O", 0.8436, 0.862, 0.5451], ["O", 0.9839, 0.0659, 0.0647], ["Ca", 0.1747, 0.015, 0.4569], ["O", 0.0656, 0.6249, 0.5967], ["O", 0.5095, 0.1045, 0.98], ["Sc", 0.0767, 0.1566, 0.9316], ["O", 0.7717, 0.1116, 0.902], ["Sc", 0.6436, 0.9963, 0.9498], ["O", 0.5269, 0.2426, 0.3071], ["Sc", 0.4676, 0.81, 0.8791], ["O", 0.3825, 0.6168, 0.516], ["Sc", 0.2031, 0.9296, 0.7567], ["O", 0.1311, 0.7279, 0.1087], ["Sc", 0.8229, 0.1498, 0.0682], ["O", 0.6765, 0.2622, 0.1198], ["Sc", 0.6693, 0.2165, 0.5512], ["O", 0.5935, 0.8312, 0.0116], ["Sc", 0.1465, 0.3296, 0.4136], ["Sc", 0.0216, 0.3485, 0.1671], ["O", 0.3663, 0.8314, 0.7364], ["O", 0.8314, 0.8416, 0.8046], ["O", 0.0206, 0.3868, 0.5331], ["Sc", 0.7232, 0.9062, 0.6842], ["Sc", 0.8062, 0.2749, 0.8325], ["Sc", 0.3724, 0.1479, 0.8977], ["Ca", 0.4854, 0.6722, 0.6645], ["O", 0.7286, 0.1511, 0.4009], ["O", 0.2609, 0.5418, 0.0391], ["Sc", 0.3989, 0.196, 0.4364], ["O", 0.6145, 0.7979, 0.6021], ["Sc", 0.1874, 0.6801, 0.947], ["Sc", 0.0291, 0.4204, 0.9158], ["Sc", 0.1872, 0.5903, 0.2078], ["Ca", 0.9847, 0.7871, 0.6759], ["Ca", 0.2811, 0.8649, 0.158], ["O", 0.521, 0.6371, 0.8586], ["O", 0.8014, 0.2496, 0.6624], ["O", 0.5321, 0.4786, 0.6687], ["O", 0.3873, 0.8062, 0.3149], ["Ca", 0.8169, 0.4409, 0.6139], ["O", 0.9703, 0.4911, 0.0705], ["O", 0.5243, 0.4775, 0.3794], ["Sc", 0.4823, 0.9415, 0.3421], ["Ca", 0.7249, 0.8566, 0.1889], ["O", 0.7577, 0.4513, 0.2239], ["O", 0.4044, 0.0404, 0.2156], ["O", 0.476, 0.2563, 0.5699], ["Ca", 0.4746, 0.6325, 0.0644], ["Ca", 0.9993, 0.1922, 0.6194], ["O", 0.7841, 0.5988, 0.5094], ["Sc", 0.8048, 0.0035, 0.4382], ["O", 0.864, 0.7658, 0.0643], ["O", 0.3269, 0.0871, 0.7469], ["Ca", 0.9863, 0.5764, 0.4243], ["O", 0.2652, 0.4182, 0.624], ["O", 0.0614, 0.0397, 0.81], ["O", 0.3789, 0.3206, 0.8537], ["O", 0.1491, 0.8894, 0.6011], ["Sc", 0.4349, 0.3925, 0.2564], ["Sc", 0.723, 0.7591, 0.4644], ["O", 0.8797, 0.9555, 0.2799], ["Sc", 0.6717, 0.4221, 0.0544], ["O", 0.6826, 0.0363, 0.1207], ["O", 0.2121, 0.197, 0.5272], ["Sc", 0.7283, 0.2835, 0.2961], ["O", 0.9258, 0.4266, 0.776], ["Sc", 0.5198, 0.4528, 0.8356], ["Ca", 0.2168, 0.7251, 0.513], ["O", 0.3661, 0.5622, 0.2344], ["Sc", 0.2732, 0.2583, 0.6878], ["O", 0.3667, 0.2673, 0.1363], ["O", 0.1278, 0.2244, 0.2703], ["O", 0.8659, 0.6718, 0.2959], ["Sc", 0.2496, 0.133, 0.1682], ["O", 0.8924, 0.2326, 0.2186], ["Ca", 0.7319, 0.7155, 0.9204], ["Ca", 0.9624, 0.9036, 0.9399], ["O", 0.6547, 0.9081, 0.3741], ["Ca", 0.4736, 0.9807, 0.6427], ["O", 0.676, 0.048, 0.5977], ["Sc", 0.9936, 0.0871, 0.2682], ["O", 0.5785, 0.9348, 0.8023], ["O", 0.1347, 0.691, 0.3442], ["O", 0.6213, 0.6818, 0.3393], ["O", 0.6906, 0.5906, 0.0583], ["Sc", 0.4256, 0.4418, 0.5373], ["O", 0.3248, 0.3541, 0.3901], ["O", 0.6774, 0.3885, 0.8779], ["Sc", 0.8483, 0.605, 0.1398], ["O", 0.1414, 0.3148, 0.0301], ["O", 0.4941, 0.4406, 0.0413], ["O", 0.1315, 0.5421, 0.8404], ["O", 0.9791, 0.0859, 0.4495], ["Sc", 0.4505, 0.6468, 0.3572], ["O", 0.7238, 0.3677, 0.4556], ["O", 0.1213, 0.2767, 0.7808], ["Ca", 0.0047, 0.8074, 0.2424], ["O", 0.0926, 0.4543, 0.2869], ["O", 0.1122, 0.8051, 0.8448], ["Sc", 0.7012, 0.5255, 0.3742], ["O", 0.1521, 0.9918, 0.2519], ["O", 0.394, 0.0244, 0.4668], ["O", 0.9214, 0.2727, 0.9649], ["Sc", 0.5362, 0.1515, 0.1464], ["O", 0.2382, 0.0913, 0.9995], ["Sc", 0.3106, 0.3836, 0.0123], ["Sc", 0.0974, 0.4783, 0.6784], ["O", 0.3391, 0.7727, 0.9925]]}, "run_times": ["r²SCAN and HSE06 on the channel's crystal in our DFT code (8 atoms): 26 s on 16 vCPUs (Intel Xeon).", "melt and quench of the insulator on the channel with PET-MAD, 10 runs (224 atoms): 465 to 1,278 s each on 16 vCPUs (AMD EPYC, Intel Xeon).", "r²SCAN relaxation of the stack in our DFT code, 10 runs (224 atoms): 118 to 238 s each on 16 vCPUs (AMD EPYC, Intel Xeon).", "melt, quench and vibrations of the glass with PET-MAD, on its energy's gradient, 6 runs (108 atoms): 5,181 to 5,277 s each on 4 vCPUs (AMD EPYC).", "r²SCAN relaxation of the glass in our DFT code, 6 runs (108 atoms): 144 to 1,000 s each on 16 vCPUs (AMD EPYC, Intel Xeon).", "levels of the glass in our DFT code, once with HSE06 and twice with dielectric-dependent PBE0, 6 runs (108 atoms): 288 to 733 s each on 16 vCPUs (AMD EPYC, Intel Xeon)."]}